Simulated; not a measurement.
{"formula": "Ac3Ru2O10", "space_group": "C2/m", "property": "band gap", "method": {"name": "HSE06, without phonons or spin–orbit coupling", "program": "The DFT code, with its own PAW data", "known_error": "In our one test on a magnet of a 4d or 5d metal HSE06's gap was about 2 eV wider than the measured one, and in 44 magnetic insulators of 3d metals it missed by 0.7 eV on average."}, "notes": ["HSE06 with spin–orbit coupling isn't set up here for magnets.", "Spin–orbit coupling, which is left out, may change this gap.", "The remaining notes are on the crystal's structure and ground state.", "Without a U, r²SCAN can turn an insulating oxide or halide with moments into a metal.", "The magnetic orders were compared without spin–orbit coupling, which is strong on Ru, and can change which is lowest.", "r²SCAN can give a metal moments that are too large, or that the real one lacks, and can choose the wrong order."], "caution": "Some of these results are doubtful; see the notes after them.", "structure": {"cell": {"a": 8.045, "b": 8.129, "c": 7.144, "beta": 115.66}, "sites": [["Ac", "2a", 0, 0, 0], ["Ac", "4h", 0, 0.2565, 0.5], ["Ru", "4i", 0.3622, 0, 0.8187], ["O", "4i", 0.0984, 0, 0.7185], ["O", "4i", 0.317, 0, 0.5269], ["O", "4i", 0.3649, 0, 0.096], ["O", "8j", 0.1389, 0.268, 0.211]], "relaxed_in": "r²SCAN", "starting_structure": "a guess, made by putting other elements into another crystal's structure, and relaxing or resizing it with learned potentials"}, "values": {"band_gap_eV": 0.9, "gap_type": null, "least_direct_gap_eV": null, "band_gap_with_spin_orbit_eV": null}, "ground_state": {"method": "r²SCAN", "program": "dft", "energy_above_hull_meV_per_atom": 0, "band_gap_eV": 0.0, "band_gap_with_spin_orbit_eV": 0.0, "magnetic_order": "antiferromagnetic"}, "notes_on_the_results": {"notes": ["The band edges were sought over the whole zone, but the least direct gap wasn't.", "HSE06's state is the lowest that the DFT code found in a search among other orbitals, spin states and valences, in the ground state's cell and magnetic order.", "It lies 7.8 meV per atom below the state that HSE06 reaches without a search, which over the whole zone has no gap, or one under 0.05 eV.", "Atoms of Ru whose moments are alike in size in r²SCAN, at about 0.97 μB, have from 1.01 to 1.49 μB in it.", "Its electrons have less symmetry than the structure, which wasn't relaxed in that state.", "A distortion would probably widen the gap.", "The search can miss a lower state, and doesn't try orders of the charges or orbitals that need a larger cell.", "The gap is from a k-mesh of 8 points, and changes by under 1% on one of 36.", "HSE06 can hold up moments and open a false gap in a compound of a 4d or 5d metal that is really a metal, as many ruthenates and molybdates are.", "The structure was relaxed as a metal's, since r²SCAN leaves it no gap."]}, "run_times": {"this_property": ["HSE06 single point (30 atoms, 8 k-points, spin-polarised): 59 s on 16 vCPUs (Intel Xeon).", "HSE06 search for a lower state of the electrons (30 atoms, 8 k-points, spin-polarised): 9.4 min on 16 vCPUs (Intel Xeon).", "HSE06 single point with a search for the band edges (30 atoms, 8 k-points, spin-polarised): 1.8 min on 16 vCPUs (Intel Xeon).", "HSE06 single point with a search for the band edges, on a denser k-mesh (30 atoms, 36 k-points, spin-polarised): 3.9 min on 16 vCPUs (Intel Xeon).", "HSE06 single point, repeated for the band edges of the state without a search (30 atoms, 8 k-points, spin-polarised): 56 s on 16 vCPUs (Intel Xeon).", "HSE06 single point for the band edges of the state without a search (30 atoms, 8 k-points, spin-polarised): 2.1 min on 16 vCPUs (Intel Xeon).", "Together these used 5.1 vCPU-hours."]}}